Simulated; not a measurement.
{"formula": "ZrRhSi3", "space_group": "Cmmm", "property": "electric field gradients and quadrupole couplings", "method": {"name": "r²SCAN", "program": "dft", "known_error": "In our tests on 74 crystals, 83 quadrupole couplings of various elements lay typically 10% from the measured ones, and within 25% four times in five, though small ones can be far off."}, "notes": ["The gradients are for atoms at rest. Vzz is the tensor's principal value of largest size. A coupling is the size of eQVzz/h, for the isotope's tabulated quadrupole moment Q (Stone, IAEA, INDC(NDS)-0833, 2021). A site's number counts its element's sites in the structure's order."], "caution": "Some of these results are doubtful; see the notes after them.", "structure": {"cell": {"a": 3.96, "b": 21.215, "c": 3.877}, "sites": [["Zr", "4i", 0, 0.1768, 0], ["Rh", "4j", 0, 0.3866, 0.5], ["Si", "4i", 0, 0.445, 0], ["Si", "4j", 0, 0.0554, 0.5], ["Si", "4j", 0, 0.2795, 0.5]], "relaxed_in": "r²SCAN", "starting_structure": "a calculated one from the Alexandria database"}, "values": {"sites": {"Zr": {"Vzz_1e21_V_per_m2": 2.42, "asymmetry": 0.86, "Vzz_axis": "along b", "isotope": "91Zr", "quadrupole_coupling_size_MHz": 10.3, "highest_NQR_line_MHz": 2.79}, "Rh": {"Vzz_1e21_V_per_m2": -3.69, "asymmetry": 0.05}, "Si1": {"Vzz_1e21_V_per_m2": 6.31, "asymmetry": 0.16}, "Si2": {"Vzz_1e21_V_per_m2": 5.57, "asymmetry": 0.18}, "Si3": {"Vzz_1e21_V_per_m2": -3.12, "asymmetry": 0.54}}}, "ground_state": {"method": "r²SCAN", "program": "dft", "energy_above_hull_meV_per_atom": 45, "magnetic_order": "none"}, "notes_on_the_results": {"notes": ["At Rh, Si1, Si2 and Si3, a coarser mesh of k-points may change the gradient by up to a quarter, or by 0.04 × 10²¹ V/m² where it is small.", "Where the asymmetry is near 1, Vzz's sign and axis say little."]}, "run_times": {"this_property": ["r²SCAN single point with electric field gradients, 2 runs (10 atoms): 7 s (1,152 k-points) and 9 s (2,520 k-points) on 16 vCPUs (AMD EPYC)."]}}